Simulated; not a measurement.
{"formula": "Ca2Cu2In", "space_group": "C2/c", "property": "relaxed structure and formation energy", "method": {"name": "r²SCAN", "program": "dft", "known_error": "On alloys and other crystals with few anions or none in our tests, it missed measured formation enthalpies by 0.05 eV per atom and volumes by 1.5% on average. Its competing phases and elements may have used any of our builds. Put on one zero, their energies agreed within 0.13 meV per atom in nine of ten, but about one magnetic run in fifty ended in another state."}, "notes": ["A learned potential took the relaxation's first steps, and DFT finished it. No distortion of lower symmetry was looked for, except any that an order of spins or orbitals brings, so the crystal may be unstable against one.", "The hull is built from a list of measured and predicted phases of these elements, in the same method. Most of those were relaxed by a learned potential and then loosely by DFT, which in a few left the potential's cell as it was.", "In our tests the cohesive energies of 22 transition metals missed by 0.4 eV per atom on average, and a compound carries its elements' errors in proportion.", "The states at the Fermi level are averaged over about 0.1 eV.", "The formation energy is relative to fcc Ca, fcc Cu and tetragonal In."], "values": {"formation_energy_eV_per_atom": -0.289, "energy_above_hull_meV_per_atom": 28, "cohesive_energy_eV_per_atom": 3.16, "band_gap_eV": 0.0, "states_at_fermi_level_per_eV_per_atom": 0.6, "unenhanced_sommerfeld_coefficient_mJ_per_K2_per_mol_of_atoms": 1.41, "density_g_per_cm3": 4.8, "volume_Å3_per_atom": 22.27, "magnetic_order": "none", "dimensions_of_bonding": 3, "is_polar": false, "nearest_neighbours_Å": {"Cu–Cu": 2.45, "Cu–In": 2.73, "Ca–Cu": 3.08}, "neighbours": {"Ca": "6 Cu at 3.08 to 3.12 Å, 4 In at 3.38 to 3.44 Å and 5 Ca at 3.64 to 3.73 Å", "Cu": "1 Cu at 2.45 Å, 2 In at 2.73 Å and 6 Ca at 3.08 to 3.12 Å", "In": "4 Cu at 2.73 Å and 8 Ca at 3.38 to 3.44 Å [distorted icosahedron]"}, "lowest_mixture_of_other_formulas": [{"formula": "CaCu5", "space_group": "P6/mmm", "share_of_atoms": 0.48, "formation_energy_eV_per_atom": -0.115, "structure_is_from": "the Materials Project"}, {"formula": "Ca2In", "space_group": "Pnma", "share_of_atoms": 0.36, "formation_energy_eV_per_atom": -0.468, "structure_is_from": "the Materials Project"}, {"formula": "CaIn", "space_group": "I4/mmm", "share_of_atoms": 0.16, "formation_energy_eV_per_atom": -0.586, "structure_is_from": "the Materials Project"}], "energy_above_that_mixture_meV_per_atom": 28}, "structure": {"cell": {"a": 9.898, "b": 5.698, "c": 8.125, "beta": 103.62}, "sites": [["Ca", "8f", 0.1489, 0.1444, 0.1487], ["Cu", "8f", 0.1414, 0.3548, 0.4986], ["In", "4e", 0, 0.6457, 0.25]], "relaxed_in": "r²SCAN", "before_relaxation": {"source": "a calculated one from the Alexandria database", "space_group": "C2/c", "cell": {"a": 9.931, "b": 5.713, "c": 8.272, "beta": 103.96}, "sites": [["Ca", "8f", 0.1489, 0.147, 0.1483], ["Cu", "8f", 0.1405, 0.3551, 0.4996], ["In", "4e", 0, 0.6527, 0.25]]}}, "notes_on_the_results": {"notes": ["Another structure of this formula, one built by analogy with a form of Ca₂Cu₂Ga, in space group Immm, lies 6 meV per atom below the crystal. That structure has a formation energy of −0.295 eV per atom and 22.4 Å³ per atom, and is listed with 5 atoms in its primitive cell. On its own mesh of k-points, that structure's gap is zero in r²SCAN.", "No lower state came from starting with parallel or opposed spins."]}, "run_times": {"relaxation_and_ground_state": ["The learned potential PET-MAD, first guess at the structure, which DFT may not use (10 atoms): 10 s on 4 vCPUs (AMD EPYC).", "r²SCAN single point, 2 runs (10 atoms): 9 s (144 k-points, light settings) and 17 s (48 k-points, spin-polarised) on 4 vCPUs (AMD EPYC).", "r²SCAN single point, 9 runs: from 11 s (10 atoms, 144 k-points, spin-polarised, light settings) to 22 s (20 atoms, 72 k-points, spin-polarised, light settings) on 16 vCPUs (AMD EPYC), summing to 2.2 min.", "r²SCAN relaxation, 2 runs (10 atoms, 4 steps): 14 s (192 k-points) and 22 s (405 k-points) on 16 vCPUs (AMD EPYC).", "r²SCAN single point with band energies (10 atoms, 200 k-points, bands at 297 k-points): 32 s on 16 vCPUs (AMD EPYC).", "Together these used 55 vCPU-minutes."]}}